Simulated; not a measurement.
{"material": "P6₃/mmc Ti₂AlC(0001) on Pnma ZrGe(001)", "family": "joints between two conductors", "design": {"substrate": "ZrGe", "film": "Ti2AlC", "fit": 1}, "method": "One abrupt interface between two stoichiometric slabs in vacuum, at 0 K, with the film strained to the substrate. Indices are on the axes of each space group's standard setting. Each crystal was relaxed beforehand in r²SCAN+rVV10 in VASP. The learned potential PET-MAD ranked its faces and endings, and with D3 chose the arrangement, and but for magnetic metals and some other magnets set the film's thinning and inner displacements and each slab's far face, which DFT holds as they are. r²SCAN+rVV10 in our DFT code (PAW, 480 eV, dipole correction) relaxed up to 6 Å on each side of the interface, and the same atoms of each slab alone, for up to three pairs of endings. The values are those of the pair with the highest work of separation less the cost of its two cuts, which is the potential's less what the bare slabs gain in DFT.", "check_against_measurements": {"summary": "The works were compared with published values for 30 pairs. The 6 pairs of solid elements, whose values rest on estimated surface energies, were 0.27 J/m² off (root mean square), but the 24 of a metal on a carbide, nitride or boride, mostly measured as liquid drops and then raised by 28% (the median by which the solid metals' calculated surface energies exceed their liquids' measured surface tensions), were 1.3 J/m² too high on average, and their differences hardly beat predicting none (1.15 against 1.26 J/m²). The work functions of 41 faces, nearly all of elements, were 0.31 eV off, and 0.11 eV too low on average. Works between other compounds, and the distance, are unchecked. About a fifth of the library was added after this comparison: most of its magnets, ordered alloys and semimetals, every crystal of over 24 atoms, and those with Pr, Nd or a noble gas.", "properties": {"work of separation": {"bar": "missed, with an error in a change of 1.18 J/m², against a bar of 0.45 and 1.44 for predicting no change", "least_change_taken_as_resolved": "1.45 J/m²"}, "contact potential": {"bar": "missed, with an error in a change of 0.41 eV, against a bar of 0.30 and 0.82 for predicting no change", "least_change_taken_as_resolved": "0.45 eV"}}}, "warnings": ["Nothing tests how far the two crystals would react in time, or whether this interface could be grown. Other faces, endings or oxygen contents can give very different values."], "caution": "Some of these results are doubtful; see the notes after them.", "substrate": {"formula": "ZrGe", "space_group": "Pnma", "lattice_lengths_A": [7.081, 3.903, 5.399], "face": "(001)", "cells_in_the_ending": 1, "outer_planes_before_relaxing": "ZrGe, ZrGe at 1.2 Å, ZrGe at 2.8 Å", "on_the_relaxed_bare_face": "each element's outermost atom lies at a depth of 0.0 Å for Ge and 0.1 Å for Zr", "bare_work_function_eV": 3.87}, "film": {"formula": "Ti2AlC", "space_group": "P6_3/mmc", "lattice_lengths_A": [3.052, 3.052, 13.682], "face": "(0001)", "cells_in_the_ending": 1, "outer_planes_before_relaxing": "Ti, C at 1.1 Å, Ti at 2.3 Å", "on_the_relaxed_bare_face": "each element's outermost atom lies at a depth of 0.0 Å for Ti, 1.1 Å for C and 4.6 Å for Al", "note": "The lattice lengths are the unstrained crystal's, and the bare levels the strained film's.", "bare_work_function_eV": 4.8}, "fit": "7 cells of Ti₂AlC(0001) on 2 of ZrGe(001), with [1-540] along [010], in 55.3 Å² and 96 atoms; the film is strained by +1.2% and −3.3% in the plane and +0.7% along its normal", "values": {"work_of_separation_J_per_m2": 3.57, "shortest_distance_across_A": 2.53, "contact_potential_eV": 0.93}, "standard_errors": {}, "definitions": {"work_of_separation_J_per_m2": "The energy to part the interface into two relaxed slabs, with the film still strained.", "shortest_distance_across_A": "The shortest distance between an atom of the substrate and one of the film.", "contact_potential_eV": "The film's work function less the substrate's, on the bare faces that join."}, "search": ["the learned potential PET-MAD, with D3's dispersion, relaxed 32 placings of 2 pairs of endings, and has a work of separation of 3.97 J/m² for this one", "ZrGe ends, before relaxing and in one cell of its face, in ZrGe, ZrGe at 1.2 Å, ZrGe at 2.8 Å", "Ti₂AlC ends, before relaxing and in one cell of its face, in Ti, C at 1.1 Å, Ti at 2.3 Å"], "other_endings": ["in the same DFT with Ti₂AlC ending in Al, Ti at 2.3 Å, which ranks 1.41 J/m² behind: contact potential +0.39 eV and work of separation 2.15 J/m², with a bare work function of 4.26 eV for Ti₂AlC and Al–Ge nearest across (its joined cell's furthest atom, of Al, moved 0.54 Å)"], "bonding": "shortest distance across 2.53 Å (Ti–Ge, the film's atom first); contacts within 1.17 times their covalent radii and 0.7 Å of both atoms' shortest: Ti–Ge 21.7 per nm² at 2.53–3.22 Å, Ti–Zr 7.2 per nm² at 2.94–3.09 Å", "structure": {"cell_A": [[-7.805, 0.0, 0.0], [-3.903, -7.081, 0.0], [0.0, 0.0, 40.32]], "symbols": "Zr Ge Ge Zr Zr Ge Ge Zr Zr Ge Ge Zr Zr Ge Ge Zr Zr Ge Ge Zr Zr Ge Ge Zr Zr Ge Ge Zr Zr Ge Ge Zr Zr Ge Ge Zr Zr Ge Ge Zr Al Ti C Ti Al Ti C Ti Al Ti C Ti Al Ti C Ti Al Ti C Ti Al Ti C Ti Al Ti C Ti Al Ti C Ti Al Ti C Ti Al Ti C Ti Al Ti C Ti Al Ti C Ti Al Ti C Ti Al Ti C Ti", "substrate_atoms": 40, "positions_from_the_learned_potential_A": [[-6.83, -4.96, 7.44], [-4.87, -6.8, 7.36], [-4.87, -3.12, 7.96], [-6.83, -1.25, 8.54], [-4.88, -5.78, 9.98], [-6.83, -3.82, 10.02], [-6.83, -0.32, 11.12], [-4.88, -2.27, 11.22], [-6.83, -4.79, 12.64], [-4.88, -6.74, 12.76], [-4.88, -3.2, 13.81], [-6.83, -1.25, 13.93], [-4.88, -5.81, 15.32], [-6.84, -3.89, 15.55], [-6.82, -0.22, 16.52], [-4.88, -2.27, 16.58], [-6.87, -4.77, 18.26], [-4.8, -6.23, 19.41], [-4.88, -3.02, 19.27], [-6.85, -1.18, 19.0], [-2.92, -4.96, 7.44], [-8.78, -6.8, 7.36], [-8.78, -3.12, 7.96], [-2.92, -1.25, 8.54], [-8.78, -5.78, 9.98], [-2.93, -3.82, 10.02], [-2.92, -0.32, 11.12], [-8.78, -2.27, 11.22], [-2.93, -4.79, 12.64], [-8.78, -6.74, 12.76], [-8.78, -3.2, 13.81], [-2.93, -1.25, 13.93], [-8.79, -5.81, 15.3], [-2.93, -3.88, 15.53], [-2.95, -0.21, 16.53], [-8.79, -2.28, 16.62], [-2.86, -4.78, 18.21], [-8.8, -6.4, 19.48], [-8.77, -3.1, 19.38], [-2.86, -1.15, 19.02], [-7.77, -1.49, 32.96], [-11.14, -6.9, 30.71], [-1.11, -0.15, 29.55], [-7.81, -1.51, 28.39], [-11.16, -6.91, 26.13], [-7.79, -1.49, 23.88], [-1.1, -0.12, 22.74], [-11.11, -6.83, 21.55], [-7.21, -4.53, 32.96], [-6.68, -2.85, 30.71], [-8.36, -3.19, 29.55], [-7.25, -4.54, 28.39], [-6.7, -2.86, 26.13], [-7.24, -4.54, 23.86], [-8.34, -3.17, 22.75], [-6.69, -2.87, 21.51], [-4.98, -2.5, 32.96], [-4.45, -0.83, 30.71], [-6.13, -1.17, 29.55], [-5.02, -2.52, 28.39], [-4.47, -0.84, 26.13], [-5.02, -2.53, 23.85], [-6.14, -1.18, 22.7], [-4.48, -0.87, 21.56], [-4.42, -5.54, 32.96], [-3.89, -3.86, 30.71], [-5.57, -4.2, 29.55], [-4.46, -5.55, 28.39], [-3.92, -3.87, 26.13], [-4.46, -5.54, 23.86], [-5.56, -4.22, 22.66], [-3.87, -3.86, 21.52], [-2.19, -3.51, 32.96], [-1.66, -1.84, 30.71], [-3.34, -2.18, 29.55], [-2.23, -3.53, 28.39], [-1.69, -1.85, 26.13], [-2.23, -3.52, 23.88], [-3.33, -2.19, 22.71], [-1.61, -1.79, 21.61], [-9.44, -6.55, 32.96], [-8.91, -4.87, 30.71], [-10.59, -5.21, 29.55], [-9.48, -6.56, 28.39], [-8.93, -4.88, 26.13], [-9.49, -6.57, 23.87], [-10.57, -5.19, 22.7], [-8.89, -4.82, 21.57], [-2.75, -0.48, 32.96], [-6.12, -5.88, 30.71], [-7.8, -6.22, 29.55], [-2.79, -0.49, 28.39], [-6.15, -5.9, 26.13], [-2.8, -0.5, 23.88], [-7.82, -6.24, 22.73], [-6.18, -5.93, 21.55]], "relaxed_positions_A": [[-6.83, -4.96, 7.44], [-4.87, -6.8, 7.36], [-4.87, -3.12, 7.96], [-6.83, -1.25, 8.54], [-4.88, -5.78, 9.98], [-6.83, -3.82, 10.02], [-6.83, -0.32, 11.12], [-4.88, -2.27, 11.22], [-6.83, -4.79, 12.64], [-4.88, -6.74, 12.76], [-4.88, -3.2, 13.81], [-6.83, -1.25, 13.93], [-4.9, -5.85, 15.34], [-6.84, -3.9, 15.53], [-6.81, -0.25, 16.52], [-4.88, -2.28, 16.58], [-6.83, -4.7, 18.23], [-4.76, -6.01, 19.55], [-4.86, -2.91, 19.29], [-6.84, -1.08, 19.01], [-2.92, -4.96, 7.44], [-8.78, -6.8, 7.36], [-8.78, -3.12, 7.96], [-2.92, -1.25, 8.54], [-8.78, -5.78, 9.98], [-2.93, -3.82, 10.02], [-2.92, -0.32, 11.12], [-8.78, -2.27, 11.22], [-2.93, -4.79, 12.64], [-8.78, -6.74, 12.76], [-8.78, -3.2, 13.81], [-2.93, -1.25, 13.93], [-8.79, -5.85, 15.31], [-2.93, -3.89, 15.51], [-2.94, -0.25, 16.53], [-8.77, -2.28, 16.62], [-2.82, -4.75, 18.2], [-8.71, -6.32, 19.52], [-8.72, -3.05, 19.39], [-2.8, -1.07, 19.02], [-7.85, -1.51, 33.01], [-11.22, -6.91, 30.76], [-1.19, -0.17, 29.59], [-7.89, -1.52, 28.44], [-11.24, -6.92, 26.18], [-7.85, -1.51, 23.91], [-1.17, -0.14, 22.78], [-11.19, -6.86, 21.61], [-7.29, -4.54, 33.01], [-6.76, -2.87, 30.76], [-8.44, -3.21, 29.59], [-7.33, -4.56, 28.44], [-6.78, -2.88, 26.18], [-7.29, -4.55, 23.9], [-8.4, -3.18, 22.78], [-6.75, -2.87, 21.53], [-5.06, -2.52, 33.01], [-4.53, -0.84, 30.76], [-6.21, -1.18, 29.59], [-5.1, -2.54, 28.44], [-4.55, -0.86, 26.18], [-5.08, -2.55, 23.87], [-6.19, -1.19, 22.74], [-4.52, -0.88, 21.57], [-4.5, -5.55, 33.01], [-3.97, -3.88, 30.76], [-5.65, -4.22, 29.59], [-4.54, -5.57, 28.44], [-4.0, -3.89, 26.18], [-4.53, -5.55, 23.89], [-5.63, -4.23, 22.68], [-3.95, -3.9, 21.53], [-2.27, -3.53, 33.01], [-1.74, -1.86, 30.76], [-3.42, -2.2, 29.59], [-2.31, -3.55, 28.44], [-1.77, -1.87, 26.18], [-2.29, -3.54, 23.9], [-3.39, -2.21, 22.73], [-1.68, -1.81, 21.63], [-9.52, -6.57, 33.01], [-8.99, -4.89, 30.76], [-10.67, -5.23, 29.59], [-9.56, -6.58, 28.44], [-9.01, -4.9, 26.18], [-9.55, -6.58, 23.9], [-10.63, -5.21, 22.73], [-8.94, -4.83, 21.61], [-2.83, -0.5, 33.01], [-6.2, -5.9, 30.76], [-7.88, -6.24, 29.59], [-2.87, -0.51, 28.44], [-6.23, -5.91, 26.18], [-2.87, -0.52, 23.91], [-7.89, -6.24, 22.78], [-6.26, -5.96, 21.58]], "largest_force_eV_per_A": 0.057}, "notes_on_the_results": {"warnings": ["The joined cell has rearranged, moving an atom of Ge in ZrGe by 1.6 Å, and another search could end elsewhere."]}, "run_times": ["structure search with the learned potential PET-MAD and D3 (96 atoms): 141 s on 16 vCPUs (Intel Xeon).", "r²SCAN+rVV10 relaxation of a slab in our DFT code, 5 runs (40 to 96 atoms): 41 to 293 s each on 16 vCPUs (Intel Xeon).", "r²SCAN+rVV10 single point of a slab in our DFT code, 5 runs (40 to 96 atoms): 74 to 342 s each on 16 vCPUs (Intel Xeon)."]}